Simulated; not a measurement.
{"formula": "La12GeSi5", "space_group": "Immm", "property": "magnetic ordering temperature, exchange couplings and magnons", "method": {"name": "r²SCAN linear response, with a classical Monte Carlo", "program": "The DFT code and UppASD 6.0.2"}, "notes": ["The spins are turned slightly, with all the electrons free to relax, and the energy is mapped on E = −Σ J e·e over pairs of unit vectors, so a positive J favours parallel spins.", "The response is on a k-mesh of 192 points, with 192 empty bands and a smearing of 0.1 eV.", "The Curie–Weiss temperature is much rougher than an ordering temperature, and can have the wrong sign where couplings compete.", "A coupling's neighbours are the number of such pairs that an atom of its first site has, on average.", "An element's sites are numbered as they come in the structure."], "caution": "Some of these results are doubtful; see the notes after them.", "values": {"neel_temperature_K": 39, "mean_field_temperature_K": 51, "curie_weiss_temperature_K": -10.0, "model_keeps_the_order": true, "magnon_bandwidth_meV": 58, "fastest_magnon_speed_km_per_s": null, "slowest_magnon_speed_km_per_s": null, "mean_spins_with_what_they_induce_μB": {"La1": 0.61}, "chief_couplings": [{"pair": "La1–La1", "distance_Å": 4.08, "neighbours": 1, "spins": "opposed", "J_meV": 1.36}, {"pair": "La1–La1", "distance_Å": 5.0, "neighbours": 2, "spins": "opposed", "J_meV": -2.61}, {"pair": "La1–La1", "distance_Å": 5.11, "neighbours": 1, "spins": "parallel", "J_meV": 1.11}, {"pair": "La1–La1", "distance_Å": 6.54, "neighbours": 1, "spins": "opposed", "J_meV": -1.41}, {"pair": "La1–La1", "distance_Å": 6.91, "neighbours": 1, "spins": "opposed", "J_meV": -1.26}, {"pair": "La1–La1", "distance_Å": 7.09, "neighbours": 4, "spins": "parallel", "J_meV": 1.07}]}, "structure": {"cell": {"a": 9.774, "b": 10.267, "c": 10.693}, "sites": [["La", "8l", 0, 0.1986, 0.2611], ["La", "8m", 0.2849, 0, 0.178], ["La", "8n", 0.237, 0.3189, 0], ["Ge", "2a", 0, 0, 0], ["Si", "2c", 0.5, 0.5, 0], ["Si", "4h", 0, 0.3812, 0.5], ["Si", "4j", 0.5, 0, 0.3887]], "relaxed_in": "r²SCAN", "starting_structure": "a calculated one from the Alexandria database"}, "ground_state": {"method": "r²SCAN", "program": "dft", "energy_above_hull_meV_per_atom": 48, "magnetic_order": "antiferromagnetic", "kind_of_order_is_decided_in_this_method": false}, "notes_on_the_results": {"notes": ["No d or f shell in it has a moment of over 0.25 μB, so the model takes the atoms with the largest moments for its spins. Such moments needn't act as rigid spins, so its temperatures may be far off.", "In this calculation it is a metal.", "All of one atom's couplings add up to: La1 +13.2 meV. In such a sum each counts as positive where it favours this order. The model fades them out between 7 and 14 Å, and each sum is of the faded ones, though the chief couplings are given whole. In the model, parallel spins lie 7.9 meV per spin above this order, with the structure held.", "In the model this order is stable against every small turn, so no spiral, canting or other order lies lower.", "Moments this small change their size as they turn, which the model leaves out, so the temperatures may be wrong by a factor of two or more.", "The magnons are from linear spin-wave theory without anisotropy. The higher magnons would be broadened by the electrons' spin flips. The model holds these small moments at a fixed size, so its magnons may be far off.", "With all its spins parallel, the crystal lies 2.4 meV per spin above this order in r²SCAN, which is far less than in the model. The long magnons' speed rests on that energy, so the model's, 16 to 19 km/s, isn't given as a value.", "The remaining notes are on the crystal's structure and ground state.", "The magnetic order is undecided, since the lowest states are too close to rank with confidence. DFT often gives a metal weak moments that the real one lacks, so this one's may not be real."]}, "run_times": {"this_property": ["r²SCAN single point (18 atoms, 3×3×3 k-mesh, spin-polarised, light settings): 56 s on 4 vCPUs (AMD EPYC).", "r²SCAN single point with exchange couplings (18 atoms, 192 k-points, spin-polarised): 48 min on 16 vCPUs (AMD EPYC).", "UppASD, classical Heisenberg Monte Carlo temperature scan with the model's ground state and spin waves (4 spins and 160 couplings per cell, supercells of some thousands of spins): 17 s on 16 vCPUs (Intel Xeon).", "Together these used 13 vCPU-hours."]}}